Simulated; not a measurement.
{"formula": "La4YMg3", "space_group": "P4/mmm", "property": "magnetic moments under pressure", "method": {"name": "r²SCAN, from cells of slightly less and more volume with the shape and atoms relaxed, at 0 K", "program": "dft", "known_error": "In our tests of r²SCAN on three strongly magnetic metals, the net moment's fall with pressure was within 12% of the measured one in two of them, but three times too small in YFe₂, and in 29 crystals whose d ln m/d ln V was 1 or more, another meta-GGA found no magnetic order in half, and typically differed by a factor of two in the rest."}, "notes": ["The remaining notes are on the crystal's structure and ground state.", "r²SCAN can give a metal moments that are too large, or that the real one lacks, and can choose the wrong order."], "values": {"log_moment_slope_with_log_volume": 2.32, "hydrostatic_bulk_modulus_GPa": 33.1}, "structure": {"cell": {"a": 3.938, "c": 16.907}, "sites": [["La", "2g", 0, 0, 0.1425], ["La", "2g", 0, 0, 0.3812], ["Y", "1c", 0.5, 0.5, 0], ["Mg", "1d", 0.5, 0.5, 0.5], ["Mg", "2h", 0.5, 0.5, 0.2614]], "relaxed_in": "r²SCAN", "starting_structure": "a calculated one from the Alexandria database"}, "ground_state": {"method": "r²SCAN", "program": "dft", "energy_above_hull_meV_per_atom": 22, "magnetic_order": "antiferromagnetic"}, "notes_on_the_results": {"notes": ["With 2% less and more volume (steps of 0.02 in ln V), and the shape and atoms relaxed, in the same magnetic order, the pressure changes by +0.68 and −0.64 GPa, which is a bulk modulus of 33.1 GPa. Each 1% of volume changes a by 0.30% and c by 0.41%.", "The integral of the spin density's size, which is 0.24 μB per atom, changes by −4.62% when squeezed and by +4.67% when stretched, so d ln m/d ln V is 2.32."]}, "run_times": {"this_property": ["r²SCAN relaxation in a fixed cell, 5 runs (16 atoms, 162 k-points, spin-polarised): from 33 s (2 steps) to 58 s (3 steps) on 16 vCPUs (AMD EPYC), summing to 3.6 min."]}}